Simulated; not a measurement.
{"formula": "Sr2RhIrO8", "space_group": "P-1", "property": "refractive index and optical absorption", "method": {"name": "r²SCAN by independent particles, moved to HSE06's gap, without excitons, local fields, phonons or spin–orbit coupling", "program": "dft", "known_error": "We have no test on magnets, and in our tests on 54 other crystals with direct gaps over 1.2 eV, it missed the refractive index measured below the gap by 3% on average."}, "notes": ["Spin–orbit coupling, which is left out, may change the gap and this spectrum.", "The onsets share the error of HSE06's gap. In our one test on a magnet of a 4d or 5d metal HSE06's gap was about 2 eV wider than the measured one, and in 44 magnetic insulators of 3d metals it missed by 0.7 eV on average.", "The remaining notes are on the crystal's structure and ground state.", "The ground state's two gaps alone don't show whether spin–orbit coupling has inverted the bands.", "The magnetic orders were compared without spin–orbit coupling, which is strong on Rh, and can change which is lowest.", "r²SCAN can choose the wrong magnetic order, or give one to a crystal that really has none."], "caution": "Some of these results are doubtful; see the notes after them.", "structure": {"cell": {"a": 5.22, "b": 6.097, "c": 6.138, "alpha": 76.14, "beta": 69.93, "gamma": 74.52}, "sites": [["Sr", "2i", 0.3813, 0.8225, 0.3391], ["Rh", "1a", 0, 0, 0], ["Ir", "1c", 0, 0.5, 0], ["O", "2i", 0.1938, 0.0307, 0.6788], ["O", "2i", 0.2121, 0.6789, 0.0684], ["O", "2i", 0.2127, 0.5301, 0.6992], ["O", "2i", 0.2273, 0.1881, 0.0557]], "relaxed_in": "r²SCAN", "starting_structure": "a calculated one from the Alexandria database"}, "values": {"refractive_index_at_long_wavelengths": 2.75, "electronic_permittivity": 7.55, "refractive_index_at_589_nm": 3.14, "refractive_index_at_589_nm_by_polarisation": {"at 20° from a": 2.24, "at 37° from b": 3.33, "at 32° from c": 3.66}, "birefringence_at_long_wavelengths": 0.7, "birefringence_at_589_nm": 1.429, "abbe_number": null, "onset_of_direct_absorption_at_1_per_μm_eV": 1.19, "onset_above_band_gap_eV": 0.16, "onset_of_direct_absorption_at_10_per_μm_eV": 1.46, "direct_absorption_at_589_nm_per_μm": 10, "efficiency_of_an_ideal_solar_cell_0.5_μm_thick_by_direct_absorption_percent": 27.2}, "ground_state": {"method": "r²SCAN", "program": "dft", "energy_above_hull_meV_per_atom": 93, "magnetic_order": "antiferromagnetic"}, "notes_on_the_results": {"notes": ["Every transition is moved up by 0.93 eV, which makes the least direct gap 1.16 eV, as in HSE06. The band gap in HSE06 is 1.03 eV, and without phonons nothing is absorbed between the two.", "The transition across r²SCAN's least direct gap is forbidden or nearly so: its Kane energy 2|p|²/m is under 0.01 eV. No transition at that point up to 3.0 eV higher has a mean Kane energy of 1 eV.", "Some polarisation reaches 1 per μm at 1.16 eV, and at 1.31 eV all of them do, a spread of 0.15 eV. The first polarisation lies at 30° from b and the last at 4° from c, 81° apart.", "Up to 8 eV, the mean ε₂, smoothed by 0.1 eV, has 7 peaks, of which the lowest in energy and the most prominent are 3.8 at 1.8 eV, 9.5 at 3.2 eV, 6.4 at 4.2 eV and 4.9 at 5.3 eV.", "Light of 589 nm lies above the direct gap, so the index there is the real part of a complex one, which we haven't tested and which can change fast with the wavelength. The mean index rises by 0.1086 from 656 to 486 nm, for an Abbe number of 19.7, which doesn't count, since the crystal absorbs at or near those wavelengths.", "Sunlight (AM1.5G) offers 46.4 mA/cm² above the band gap of 1.03 eV, of which a film 500 nm thick on a mirror, with no reflection at its front, absorbs 40.0 by direct transitions. With only the radiative loss of a perfect absorber with that gap, a film's efficiency would be 27.2%. That is as uncertain as the absorption near the edge.", "The shift exceeds the gap that it corrects, so the strength of the absorption near the edge is uncertain. Where that absorption is strong, the index is uncertain too, even at long wavelengths. In a magnet one shift for all transitions is crude, and those within an ion's own shell, which colour many such crystals, are missing. If p, d or f levels of Ir form a band edge, spin–orbit coupling mixes them, which can brighten a weak or forbidden transition, though not one that parity forbids, and can shrink the spread between polarisations.", "HSE06 can hold up moments and open a false gap in a compound of a 4d or 5d metal that is really a metal, as many ruthenates and molybdates are.", "The remaining notes are on the crystal's structure and ground state.", "Without a U, the gap in r²SCAN of a compound with moments on an open d shell can be several times too narrow."]}, "run_times": {"this_property": ["HSE06 single point with band energies (24 atoms, 24 k-points, bands at 5 k-points, spin-polarised): 2.0 min on 16 vCPUs (AMD EPYC).", "r²SCAN single point with independent-particle optics, 2 runs (24 atoms, 105 k-points, spin-polarised): 50 s (1 k-point for the optics, 68 empty bands) and 22 min (114 empty bands, k·p interpolation between the k-points) on 16 vCPUs (AMD EPYC).", "Together these used 6.7 vCPU-hours."]}}